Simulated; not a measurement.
{"material": "amorphous SiO₂/largely crystalline HfO₂ with an oxide layer of 50% Sr and 50% Y", "family": "dipole layers between amorphous silica and largely crystalline hafnia", "design": {"dopant": "Sr", "codopant": "Y", "share": 50}, "added_cations_1e14_per_cm2": {"Sr": 3.63, "Y": 3.63}, "method": "Learned potentials made this structure. NEP89 quenched the two films, and PET-MAD relaxed them, and then, with every mass set to 25 u, melted the middle of the stack at 5000 K, held it at 3200 K for 4.5 ps, cooled it to 1400 K in 9 ps and then to 100 K, and relaxed it. r²SCAN at 500 eV (PAW, Γ point, dipole correction) then relaxed it for up to 12 steps, towards 0.12 eV/Å. Atoms tagged 0 stayed where the potentials put them, and those tagged 2 moved as one body. The undoped stacks' and crystalline oxides' values were calculated beforehand in the DFT code, with the same PAW files. A threshold shift is the vacuum step of a blank, which is the same stack with a layer of HfO₂, less this stack's.", "check_against_measurements": "This method missed its check: for six elements, differences between mean shifts were 0.32 V off, where 0.25 was allowed and predicting no change gives 0.44. That supports a large change's direction, and not its size. The other quantities are unchecked. Measured with Sr alone, in other stacks: the most negative of five caps of unknown dose (Kirsch et al., Applied Physics Letters, 2008), whose shifts were 0.25 to 0.6 V in size (Sivasubramani et al., VLSI Symposium 2007). Measured with Y alone, in other stacks: −0.14 V for 0.1 nm of its oxide, and −0.22 V for 0.7 nm (Zheng et al., IEEE Transactions on Electron Devices, 2022).", "limits": "There is no silicon channel, gate metal or fixed charge, and the layer was put at the interface by hand. The potentials have no explicit long-range electrostatics. PET-MAD's energies favour large dipoles more than r²SCAN's do, so it probably exaggerates differences between layers. The slab's free faces can set its gap. The melt's height is fixed by an assumed volume for each oxide, which the added thickness mostly repeats.", "note": "This is one small glass. Its step scatters from glass to glass by 0.6 to 1.2 V, depending on the layer, so only the mean of many is a prediction. A state's shares are as the DFT code divides it among the atoms, and another division would give other shares.", "zero_of_the_shifts": "The blank only adds HfO₂ to HfO₂, which should shift nothing, yet its vacuum step lies 0.26 ± 0.05 V from that of the stack with no layer, for an unknown cause. So the zero of these shifts is unsure by about that much, and those from the blank were mostly more negative than the measured ones.", "threshold_shift_of_all_cells_V": {"mean": -0.611, "standard_error": 0.078, "cells": 128, "mean_from_the_stack_with_no_layer": -0.346}, "r2SCAN": {"vacuum_step_hafnia_less_silica_eV": -2.328, "slab_gap_eV": 3.037, "highest_filled_state_shares": {"O": 0.94, "Si": 0.04, "Hf": 0.0, "Sr": 0.02, "Y": 0.0}, "lowest_empty_state_shares": {"O": 0.5, "Si": 0.01, "Hf": 0.36, "Sr": 0.04, "Y": 0.09}, "threshold_shift_V": 0.743, "largest_force_left_eV_per_angstrom": 0.089, "dopants": {"Sr": {"effective_coordination_number": 5.1, "oxygen_bond_angstrom": 2.513, "share_of_its_oxygens_on_Si": 0.8, "share_of_its_oxygens_on_Hf": 0.3}, "Y": {"effective_coordination_number": 5.32, "oxygen_bond_angstrom": 2.228, "share_of_its_oxygens_on_Si": 0.43, "share_of_its_oxygens_on_Hf": 0.57}}, "Si_O_Si_bridges": 41, "oxygens_on_one_Si": 15, "O_O_bonds": 0}, "structure_from_the_learned_potentials": {"cell_angstrom": [10.5, 10.5, 29.0], "elements": "O O Si O O O O Si O O O Si O O O Si O Si Si O O O O O O O Si O Si Si O O O Si O O Si O Si O Si O O O O Si O O Si O Si O O O O Si O O Si O O Si Si O O Si Si O Si Si O O O Hf O Hf O Hf Hf Hf Hf Hf O O O O O Hf O O O O O O O Hf O Hf O Hf O Hf O O Hf O Hf O Hf O O O Hf O O O O Hf O O O O O Hf O Hf Hf O O O Hf O Hf O O O O Hf O Hf O O O O O O O Sr O O Sr O Y Y O O Y Sr O Y O Sr", "tags": "011101100111100111110100110110010101000001100110000011000111101100001101111222121222221211121211222122211122121111222122121211211211111122222121111111111111111111", "positions_angstrom": [[8.967, 6.445, 8.2], [8.771, 0.219, 10.729], [2.248, 3.545, 11.584], [4.869, 6.869, 9.704], [9.405, 0.626, 8.086], [7.968, 6.431, 12.493], [9.194, 5.008, 10.374], [9.169, 3.607, 6.331], [5.308, 5.463, 5.372], [6.11, 3.469, 13.367], [7.471, 1.51, 12.426], [7.401, 7.815, 11.868], [0.92, 8.928, 11.678], [7.286, 8.563, 7.964], [1.901, 3.538, 7.613], [3.189, 0.235, 13.622], [2.259, 4.981, 10.778], [2.232, 4.15, 9.119], [9.781, 10.402, 9.482], [2.749, 9.486, 9.771], [4.008, 9.13, 7.453], [3.853, 4.488, 8.968], [6.119, 5.39, 7.805], [0.86, 5.498, 8.873], [3.255, 7.309, 11.792], [8.036, 9.142, 12.596], [3.455, 10.267, 8.448], [0.018, 6.176, 12.3], [1.748, 10.09, 10.94], [6.698, 5.622, 6.253], [3.082, 10.198, 5.291], [0.683, 0.436, 10.054], [2.336, 0.606, 7.624], [7.65, 2.893, 13.338], [7.866, 4.524, 5.906], [2.908, 1.53, 14.656], [9.377, 0.523, 6.459], [7.292, 7.122, 5.897], [1.704, 3.716, 6.01], [3.676, 7.601, 5.157], [1.979, 0.696, 6.03], [2.602, 0.446, 12.059], [5.805, 7.985, 11.946], [3.804, 6.419, 7.337], [4.608, 0.813, 8.971], [4.847, 4.452, 12.935], [8.702, 3.973, 12.768], [8.884, 2.026, 6.007], [8.414, 7.812, 8.874], [9.402, 3.874, 7.916], [4.685, 5.792, 8.528], [0.396, 0.261, 5.882], [2.135, 2.784, 10.115], [4.33, 5.171, 14.268], [2.661, 4.949, 5.448], [9.754, 5.168, 8.821], [0.123, 4.007, 5.649], [9.354, 6.746, 17.908], [9.155, 5.377, 11.993], [5.296, 5.468, 11.794], [7.785, 7.663, 10.32], [7.172, 8.71, 6.33], [8.597, 6.504, 16.373], [3.813, 3.361, 12.24], [8.358, 9.813, 5.961], [4.127, 9.036, 5.836], [3.829, 6.07, 5.754], [2.122, 2.226, 5.454], [4.712, 6.933, 11.331], [8.527, 0.213, 12.346], [5.762, 9.239, 5.664], [9.738, 8.782, 9.125], [1.247, 3.378, 12.766], [0.492, 3.046, 18.282], [2.43, 9.574, 14.484], [3.857, 9.353, 22.308], [0.356, 5.472, 23.788], [2.104, 1.516, 23.411], [3.775, 8.269, 18.625], [7.352, 4.109, 22.318], [5.591, 5.755, 19.758], [2.105, 6.768, 23.416], [9.095, 5.519, 21.836], [7.357, 7.917, 23.843], [9.093, 0.268, 21.825], [0.355, 7.914, 23.839], [9.769, 6.615, 15.33], [0.355, 4.106, 22.313], [7.267, 9.612, 20.133], [5.503, 1.786, 17.962], [7.384, 4.42, 20.168], [5.608, 8.238, 22.027], [8.745, 1.378, 17.603], [2.104, 5.518, 21.833], [9.313, 4.112, 18.25], [0.33, 8.242, 18.548], [7.352, 2.664, 23.84], [7.354, 9.355, 22.308], [9.101, 2.992, 22.024], [9.132, 5.571, 19.684], [9.104, 8.238, 22.024], [0.354, 9.354, 22.31], [7.349, 0.222, 23.782], [0.419, 4.338, 20.162], [7.181, 8.363, 18.309], [0.264, 1.56, 19.619], [9.1, 1.518, 23.41], [5.603, 2.992, 22.027], [2.141, 0.501, 19.717], [5.606, 5.521, 21.834], [7.372, 1.602, 19.867], [2.098, 7.116, 18.174], [9.407, 1.195, 15.695], [3.865, 1.628, 19.948], [3.856, 0.219, 23.781], [2.106, 2.989, 22.021], [0.355, 2.662, 23.834], [8.988, 0.39, 19.632], [5.602, 0.269, 21.823], [3.855, 7.913, 23.838], [5.576, 4.441, 18.266], [2.105, 8.239, 22.024], [0.294, 6.874, 19.983], [5.606, 6.768, 23.421], [3.841, 6.902, 20.074], [3.899, 3.102, 18.371], [5.603, 1.515, 23.411], [0.419, 2.366, 16.212], [3.812, 4.375, 20.114], [0.347, 0.221, 23.781], [5.607, 0.532, 19.669], [7.515, 7.771, 16.425], [2.082, 5.682, 19.724], [5.487, 9.545, 18.192], [3.786, 9.609, 20.164], [0.421, 9.576, 20.122], [7.352, 5.472, 23.798], [9.104, 6.769, 23.42], [3.852, 2.661, 23.84], [3.855, 4.105, 22.315], [2.102, 0.266, 21.828], [7.334, 6.867, 19.626], [3.855, 5.471, 23.79], [5.244, 7.004, 17.92], [2.282, 1.75, 18.007], [10.44, 10.047, 16.028], [2.136, 9.608, 18.12], [5.33, 1.724, 15.308], [9.516, 0.454, 13.602], [9.037, 9.297, 18.36], [0.08, 8.429, 13.962], [7.562, 5.207, 16.39], [7.371, 3.104, 18.277], [5.408, 5.442, 16.251], [7.867, 2.364, 14.873], [4.78, 0.264, 13.453], [1.401, 6.971, 10.789], [2.058, 3.866, 14.888], [4.126, 3.592, 16.399], [1.888, 0.356, 16.233], [2.055, 4.325, 18.151], [5.027, 1.294, 11.15]]}, "structure_after_r2SCAN": {"cell_angstrom": [10.5, 10.5, 29.0], "elements": "O O Si O O O O Si O O O Si O O O Si O Si Si O O O O O O O Si O Si Si O O O Si O O Si O Si O Si O O O O Si O O Si O Si O O O O Si O O Si O O Si Si O O Si Si O Si Si O O O Hf O Hf O Hf Hf Hf Hf Hf O O O O O Hf O O O O O O O Hf O Hf O Hf O Hf O O Hf O Hf O Hf O O O Hf O O O O Hf O O O O O Hf O Hf Hf O O O Hf O Hf O O O O Hf O Hf O O O O O O O Sr O O Sr O Y Y O O Y Sr O Y O Sr", "tags": "011101100111100111110100110110010101000001100110000011000111101100001101111222121222221211121211222122211122121111222122121211211211111122222121111111111111111111", "positions_angstrom": [[8.967, 6.445, 8.2], [8.684, 0.195, 10.637], [2.196, 3.444, 11.526], [4.858, 6.888, 9.689], [9.405, 0.626, 8.086], [7.999, 6.421, 12.497], [9.16, 4.97, 10.353], [9.169, 3.607, 6.331], [5.308, 5.463, 5.372], [6.074, 3.433, 13.346], [7.425, 1.489, 12.368], [7.381, 7.773, 11.853], [0.896, 8.87, 11.582], [7.286, 8.563, 7.964], [1.901, 3.538, 7.613], [3.198, 0.054, 13.441], [2.234, 4.907, 10.781], [2.239, 4.122, 9.109], [9.759, 10.381, 9.452], [2.712, 9.442, 9.71], [4.008, 9.13, 7.453], [3.855, 4.492, 8.978], [6.119, 5.39, 7.805], [0.86, 5.498, 8.873], [3.251, 7.228, 11.779], [7.977, 9.138, 12.55], [3.455, 10.267, 8.448], [0.032, 6.137, 12.216], [1.711, 10.045, 10.861], [6.698, 5.622, 6.253], [3.082, 10.198, 5.291], [0.638, 0.434, 10.047], [2.336, 0.606, 7.624], [7.623, 2.861, 13.298], [7.866, 4.524, 5.906], [2.938, 1.317, 14.505], [9.377, 0.523, 6.459], [7.292, 7.122, 5.897], [1.704, 3.716, 6.01], [3.676, 7.601, 5.157], [1.979, 0.696, 6.03], [2.585, 0.407, 11.939], [5.79, 7.879, 11.989], [3.804, 6.419, 7.337], [4.608, 0.813, 8.971], [4.792, 4.37, 12.83], [8.665, 3.948, 12.738], [8.884, 2.026, 6.007], [8.414, 7.812, 8.874], [9.402, 3.874, 7.916], [4.685, 5.792, 8.528], [0.396, 0.261, 5.882], [2.127, 2.724, 10.048], [4.23, 5.121, 14.121], [2.661, 4.949, 5.448], [9.754, 5.168, 8.821], [0.123, 4.007, 5.649], [9.298, 6.469, 17.641], [9.157, 5.345, 11.962], [5.28, 5.362, 11.683], [7.761, 7.635, 10.308], [7.172, 8.71, 6.33], [8.598, 6.216, 16.088], [3.765, 3.258, 12.193], [8.358, 9.813, 5.961], [4.127, 9.036, 5.836], [3.829, 6.07, 5.754], [2.122, 2.226, 5.454], [4.707, 6.866, 11.312], [8.476, 0.189, 12.239], [5.762, 9.239, 5.664], [9.739, 8.765, 9.119], [1.176, 3.252, 12.685], [0.468, 2.757, 18.05], [2.416, 9.368, 14.237], [3.826, 9.034, 22.0], [0.324, 5.152, 23.48], [2.073, 1.197, 23.103], [3.753, 7.969, 18.333], [7.321, 3.79, 22.01], [5.575, 5.455, 19.464], [2.074, 6.449, 23.108], [9.064, 5.2, 21.528], [7.326, 7.597, 23.535], [9.062, -0.051, 21.517], [0.324, 7.595, 23.531], [9.826, 6.327, 15.111], [0.323, 3.786, 22.005], [7.236, 9.3, 19.827], [5.481, 1.482, 17.669], [7.358, 4.114, 19.87], [5.576, 7.919, 21.719], [8.772, 1.112, 17.394], [2.072, 5.199, 21.525], [9.293, 3.832, 17.972], [0.302, 7.949, 18.252], [7.321, 2.344, 23.532], [7.323, 9.036, 22.0], [9.07, 2.673, 21.716], [9.094, 5.28, 19.386], [9.073, 7.919, 21.716], [0.322, 9.034, 22.002], [7.318, -0.098, 23.474], [0.407, 4.024, 19.867], [7.158, 8.051, 18.004], [0.25, 1.247, 19.367], [9.069, 1.199, 23.102], [5.572, 2.673, 21.719], [2.124, 0.2, 19.428], [5.575, 5.201, 21.526], [7.336, 1.302, 19.577], [2.074, 6.82, 17.871], [9.414, 1.008, 15.466], [3.857, 1.32, 19.666], [3.825, -0.1, 23.473], [2.075, 2.67, 21.713], [0.324, 2.343, 23.526], [8.959, 0.096, 19.329], [5.571, -0.05, 21.515], [3.824, 7.594, 23.53], [5.572, 4.148, 17.983], [2.074, 7.92, 21.716], [0.274, 6.562, 19.677], [5.575, 6.448, 23.113], [3.812, 6.598, 19.773], [3.89, 2.817, 18.082], [5.571, 1.195, 23.103], [0.424, 2.137, 15.982], [3.789, 4.068, 19.818], [0.315, -0.098, 23.473], [5.588, 0.228, 19.365], [7.498, 7.469, 16.112], [2.057, 5.389, 19.413], [5.467, 9.242, 17.891], [3.762, 9.294, 19.867], [0.397, 9.259, 19.824], [7.32, 5.153, 23.49], [9.072, 6.45, 23.112], [3.82, 2.342, 23.532], [3.824, 3.786, 22.007], [2.07, -0.053, 21.52], [7.312, 6.568, 19.345], [3.823, 5.152, 23.482], [5.255, 6.713, 17.657], [2.259, 1.478, 17.764], [10.398, 9.826, 15.792], [2.109, 9.315, 17.832], [5.348, 1.455, 15.097], [9.53, 0.431, 13.428], [9.007, 9.003, 18.063], [0.026, 8.232, 13.782], [7.586, 4.914, 16.113], [7.358, 2.808, 17.967], [5.443, 5.2, 15.974], [7.841, 2.252, 14.803], [4.788, 0.054, 13.252], [1.439, 6.929, 10.714], [2.06, 3.714, 14.778], [4.152, 3.334, 16.133], [1.864, 0.102, 15.98], [2.033, 4.042, 17.847], [5.054, 1.302, 11.08]]}, "run_times": ["melt and quench of 2 cells with the learned potential PET-MAD, 64 runs (162 atoms): 1,998 to 7,492 s each on 4 vCPUs (AMD EPYC, Intel Xeon).", "r²SCAN relaxation, 128 runs (162 atoms): 122 to 1,138 s each on 16 vCPUs (AMD EPYC, Intel Xeon).", "HSE06 single point, 4 runs (162 atoms): 464 to 1,174 s each on 16 vCPUs (AMD EPYC, Intel Xeon)."]}